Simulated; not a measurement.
{"series": "Core levels after a step on amorphous SiO₂ with 4.1 OH per nm²: first M(C₅H₅)₂ binds at O–H and loses Cp as CpH; and in this step the grafted group loses Cp as CpH to another O–H", "what_changes": "the central atom M", "about": "These values are gathered from the members' own records, and the series may have further members that aren't given here. A pair of members is compared in the methods that have both. The methods disagree on it if two put it in opposite orders, each by more than any stated margin, and it's otherwise too close to tell if one is within that margin. Signs are counted likewise. A percentage is null where the mean size is within the margin. Agreement between methods doesn't show that they're right.", "quantities": [{"quantity": "shift from the substrate's own line, of a surface atom that the species has changed, in eV", "methods_and_checks": ["Plane-wave PAW DFT in VASP 6.6.1, as the difference of total energies with and without a core hole, corrected on a surface for the hole's periodic images. Each functional takes the same structure, which r²SCAN+rVV10 in our DFT code relaxed, mostly from a learned potential's proposal. Each element's binding energies are tied to one measured line, so the functionals' agreement on their size shows little, and it's their changes between members that test them. The runs have a frozen core, and on our test molecules r²SCAN's 2p shifts of Al, Si, P and S were on average 6 to 7% larger than all-electron PySCF's, by up to 0.6 eV, and some metals' were off by as large a share or more. A small shift whose initial- and final-state parts nearly cancel can be off by a larger one. A member with unlike atoms of an element gives the sort that its note names. Unless the quantity names an element, that atom can be of another element from one member to the next, as the one that binds comes first. Outside metals each face has its own zero, its vacuum level, so a change of binding energy between faces includes that of their potentials, and spectra wouldn't show it as it stands. Members can differ in their site and coverage, and their own records have the known errors."], "members": [{"member": "Mg", "note": "1s of surface O bonded to Si, and to Mg of the species; its sort is unchecked against measurements", "r²SCAN": -1.6, "HSE06": -1.59, "PBEsol": -1.5}, {"member": "Ru", "note": "1s of surface O bonded to Si, and to Ru of the species; its own record has a doubt; its sort is unchecked against measurements", "r²SCAN": -1.22, "HSE06": -1.2, "PBEsol": -1.02}], "agreement": {"margin": 0.1, "all methods": {"on_each_member's_sign": {"agree": 2, "disagree": 0}, "on_each_pair's_order": {"agree": 1, "disagree": 0}}, "HSE06 against r²SCAN": {"on_each_member's_sign": {"agree": 2, "disagree": 0}, "on_each_pair's_order": {"agree": 1, "disagree": 0}, "mean_difference": 0.015, "mean_absolute_difference_as_percent_of_the_mean_size": 1.1, "mean_absolute_difference_in_changes_between_members_as_percent_of_their_mean_size": 2.6}, "PBEsol against r²SCAN": {"on_each_member's_sign": {"agree": 2, "disagree": 0}, "on_each_pair's_order": {"agree": 1, "disagree": 0}, "mean_difference": 0.15, "mean_absolute_difference_as_percent_of_the_mean_size": 10.6, "mean_absolute_difference_in_changes_between_members_as_percent_of_their_mean_size": 26.3}}}]}